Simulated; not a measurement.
{"formula": "Ca2IrPt3Sn4", "space_group": "P-4m2", "property": "orbital make-up of the electronic states", "method": {"name": "r²SCAN, with Löwdin's projections of the states", "program": "our DFT code", "known_error": "In our tests on 61 crystals, our DFT code and VASP agreed within 0.05 eV on a centre and 1 point on a share nine times in ten, but another choice of orbitals often changes a share by 10 to 60% of itself, and typically moves a centre by 0.1 eV, or by 0.3 for an early metal's d and 0.7 for a metal's p."}, "notes": ["Our DFT code projects the states on free atoms' orbitals, made orthogonal by Löwdin's method, and our own script averages over energy, so counts and shares are approximate.", "A shell's centre is the mean energy of the middle 80% of its filled states, over all its element's atoms, and its marks are the means around their 10% and 90% points. Its count includes its share of the bonds, so a formally empty shell has one too.", "Energies are from the Fermi level, and states are counted down to −12 eV, or −17 for Sn 5s and Sn 5p. A shell may have gaps between its marks, so its centre is a mean and needn't be a level. Weight in a distant band can pull a mark far out, and the centre too.", "Densities of states are of both spins, and are converged to about 5%, except beside narrow peaks and in dips. Those at the Fermi level are averaged over about 0.1 eV, so beside a steep edge they take in its tail.", "The rest of the states lies in shells that aren't named, such as most elements' outer s, or in no orbital, as between the atoms. Most metals' empty p shells aren't projected on, so their neighbours' counts and shares take in part of that weight.", "The empty d shell of Ca is projected on for the shares, and not for the counts.", "The d shell of Ca is wide enough to take in part of the neighbours' states, so its weight at the Fermi level can be too high.", "These states are calculated without spin–orbit coupling, which would split Ir 5d, Pt 5d and Sn 5p."], "values": {"filled_shells": {"Ir 5d": {"electrons_per_atom": 8.2, "centre_eV": -2.72, "lower_mark_eV": -4.8, "upper_mark_eV": -1.4}, "Pt 5d": {"electrons_per_atom": 9.1, "centre_eV": -3.73, "lower_mark_eV": -5.3, "upper_mark_eV": -2.1}, "Sn 5s": {"electrons_per_atom": 1.5, "centre_eV": -8.08, "lower_mark_eV": -10.4, "upper_mark_eV": -2.4}, "Sn 5p": {"electrons_per_atom": 2.9, "centre_eV": -3.67, "lower_mark_eV": -6.8, "upper_mark_eV": -0.7}}, "states_at_the_fermi_level_per_eV_per_atom": 0.36, "mean_states_per_eV_per_atom_in_ranges_from_the_fermi_level": {"−1.5 to 0 eV": 0.42, "−0.3 to 0 eV": 0.34, "0 to 0.3 eV": 0.43, "0 to 1.5 eV": 0.42}, "shares_at_the_fermi_level_percent": {"Sn 5p": 38, "Pt 5d": 18, "Ca 3d": 16, "Ir 5d": 14, "Sn 5s": 4, "the rest": 10}, "states_at_the_fermi_level_per_eV_per_atom_of_its_element": {"Ca 3d": 0.29, "Ir 5d": 0.49, "Pt 5d": 0.22, "Sn 5s": 0.034, "Sn 5p": 0.34}}, "structure": {"cell": {"a": 4.378, "c": 11.346}, "sites": [["Ca", "2g", 0, 0.5, 0.2462], ["Ir", "1a", 0, 0, 0], ["Pt", "1b", 0.5, 0.5, 0], ["Pt", "2g", 0, 0.5, 0.6381], ["Sn", "1c", 0.5, 0.5, 0.5], ["Sn", "1d", 0, 0, 0.5], ["Sn", "2g", 0, 0.5, 0.8677]], "relaxed_in": "r²SCAN", "starting_structure": "a calculated one from the Alexandria database"}, "ground_state": {"method": "r²SCAN", "program": "our DFT code", "energy_above_hull_meV_per_atom": 59, "magnetic_order": "none"}, "notes_on_the_results": {"notes": ["Within 1.5 eV of the Fermi level the density of states, per eV and atom and averaged over about 0.1 eV, is highest (0.52) at +0.50 eV. Within 1.5 eV of the Fermi level it is lowest (0.25) at the upper end of that range."]}, "run_times": {"this_property": ["Our DFT code, r²SCAN single point with density of states, 2 runs (10 atoms, 192 k-points, 1,350-point k-mesh for the density of states): 19 to 49 s each on 16 vCPUs.", "Of these, the runs added for the analysis of the shells (methods run: r²SCAN) used 13 vCPU-minutes.", "Of these, the runs added for the analysis of the Fermi level (methods run: r²SCAN) used 5.1 vCPU-minutes.", "A calculation may also rest on runs that weren't added for it."]}}